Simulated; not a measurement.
{"formula": "Y2MgZrO6", "space_group": "P2_1/c", "property": "Seebeck coefficient against doping and temperature", "of": {"carriers": "holes"}, "method": {"name": "Boltzmann equation at a constant relaxation time, on HSE06's bands with spin–orbit coupling, as our own script fitted them to its levels and r²SCAN's", "program": "The DFT code and BoltzTraP2 26.3.1", "known_error": "In our only tests with gaps over 1 eV in r²SCAN, on three oxides and TiCoSb, whose gaps reach 2.2 eV, it fell short of all 14 measured coefficients, typically by a third."}, "notes": ["BoltzTraP2 interpolated the bands from 152 k-points that symmetry leaves distinct, and misses further points near the edges by about 3 meV.", "Each mass is that of one parabolic band with as many holes and the same conductivity or Seebeck coefficient.", "The values without an axis are for grains of all orientations side by side. In so low a symmetry the axes are the conductivity's principal ones, which are found anew at each doping and temperature.", "While one sign of carrier conducts, the coefficient depends on how the relaxation time changes with energy, and not on its length. The second set of values has scattering in proportion to the density of states, which in doped crystals missed measurements by more, nearly always falling short, and sometimes had the wrong sign.", "Doping only moves the Fermi level in the static crystal's bands, which is crude at 10²¹ per cm³. Phonon drag and polarons are left out, and whether the crystal can be so doped or so heated isn't calculated.", "The remaining notes are on the crystal's structure and ground state.", "The gap in r²SCAN is typically 20 to 30% too narrow, by our tests."], "caution": "Some of these results are doubtful; see the notes after them.", "structure": {"cell": {"a": 5.408, "b": 5.687, "c": 9.517, "beta": 123.51}, "sites": [["Y", "4e", 0.2239, 0.0629, 0.7464], ["Mg", "2a", 0, 0, 0], ["Zr", "2d", 0.5, 0, 0.5], ["O", "4e", 0.1273, 0.1948, 0.4361], ["O", "4e", 0.2343, 0.6977, 0.4281], ["O", "4e", 0.3825, 0.0566, 0.252]], "relaxed_in": "r²SCAN", "starting_structure": "a guess, made by putting other elements into a known structure and scaling its cell"}, "values": {"net_doping_per_cm3": [1e+18, 1e+19, 1e+20, 1e+21], "seebeck_coefficient_microvolt_per_K": {"300 K": [641, 444, 254, 105], "600 K": [755, 557, 361, 178], "900 K": [817, 619, 422, 230]}, "seebeck_coefficient_with_scattering_by_density_of_states_microvolt_per_K": {"300 K": [556, 359, 173, 37], "600 K": [671, 473, 277, 97], "900 K": [738, 540, 342, 152]}, "seebeck_coefficient_by_axis_microvolt_per_K": {"best conducting": {"300 K": [631, 433, 243, 91], "600 K": [736, 538, 342, 158], "900 K": [794, 596, 398, 205]}, "second": {"300 K": [679, 482, 294, 142], "600 K": [793, 595, 398, 210], "900 K": [849, 651, 453, 259]}, "third": {"300 K": [671, 474, 282, 126], "600 K": [801, 603, 407, 225], "900 K": [865, 667, 470, 277]}}, "conductivity_over_relaxation_time_1e18_per_ohm_m_s": {"300 K": [0.012, 0.12, 1.2, 8.8], "600 K": [0.0075, 0.075, 0.73, 6.2], "900 K": [0.0049, 0.049, 0.48, 4.3]}, "conductivity_over_relaxation_time_by_axis_1e18_per_ohm_m_s": {"best conducting": {"300 K": [0.029, 0.28, 2.7, 18], "600 K": [0.015, 0.15, 1.5, 12], "900 K": [0.0091, 0.091, 0.89, 7.7]}, "second": {"300 K": [0.0051, 0.051, 0.5, 5.2], "600 K": [0.0043, 0.043, 0.43, 4.1], "900 K": [0.0033, 0.033, 0.33, 3.1]}, "third": {"300 K": [0.0033, 0.033, 0.33, 3.0], "600 K": [0.0027, 0.027, 0.27, 2.5], "900 K": [0.0022, 0.022, 0.22, 2.1]}}, "fermi_level_below_the_valence_band_top_eV": {"300 K": [-0.13, -0.07, 0.0, 0.09], "600 K": [-0.33, -0.21, -0.09, 0.04], "900 K": [-0.57, -0.39, -0.21, -0.03]}, "conductivity_mass_in_electron_masses": {"300 K": [2.3, 2.3, 2.4, 3.2], "600 K": [3.8, 3.8, 3.8, 4.5], "900 K": [5.8, 5.8, 5.9, 6.5]}, "seebeck_mass_in_electron_masses": {"300 K": [3.1, 3.2, 3.3, 3.8], "600 K": [3.8, 3.8, 3.8, 4.0], "900 K": [4.1, 4.1, 4.1, 4.1]}, "highest_power_factor_over_relaxation_time_1e10_W_per_m_K2_s": {"300 K": 10, "600 K": 20, "900 K": 23}, "doping_at_that_power_factor_per_cm3": {"300 K": 5e+20, "600 K": 1e+21, "900 K": 1e+21}, "seebeck_coefficient_at_that_power_factor_microvolt_per_K": {"300 K": 138, "600 K": 178, "900 K": 230}, "gap_of_these_bands_eV": 6.12}, "ground_state": {"method": "r²SCAN", "program": "dft", "energy_above_hull_meV_per_atom": 51, "magnetic_order": "none"}, "notes_on_the_results": {"notes": ["The bands are r²SCAN's, corrected by a fit to HSE06's own levels at 38 k-points. Near the edges the fit misses a point that is left out of it by about 6 meV, on average.", "The bands have a gap of 6.12 eV, against a gap of 5.04 eV in r²SCAN with spin–orbit coupling.", "Within 0.3 eV of their top, the valence bands have maxima at Γ (one valley), at Γ (one valley, 0.11 eV lower), at the zone-boundary point k = (0, 0.5, 0) (one valley, 0.19 eV lower), at Γ (one valley, 0.23 eV lower) and further off at other points. Here k is in the reciprocal axes of the conventional cell. Valleys with a barrier of under 15 meV between them count as one.", "The highest power factor is sought among the dopings of 10¹⁷ to 10²¹ per cm³ that give the coefficient the carriers' own sign, and leave the Fermi level within 0.5 eV of the gap. At 600 and 900 K it is still rising at one of those limits."]}, "run_times": {"this_property": ["r²SCAN+SOC single point with band energies, 6 runs (20 atoms, 36 k-points): from 12 s (bands at 5 k-points) to 60 s (bands at 63 k-points) on 16 vCPUs (Intel Xeon), summing to 3.1 min.", "Gaussian-process model of a hybrid's correction to the bands, 3 runs: 1 to 4 s each on 4 vCPUs (Intel Xeon), summing to 7 s.", "HSE06+SOC single point with band energies, 3 runs (20 atoms, 18 k-points, light settings): from 2.4 min to 2.7 min (both of those: bands at 9 k-points) on 16 vCPUs (Intel Xeon), summing to 7.6 min.", "BoltzTraP2, band interpolation and Boltzmann transport (20 atoms, 21 bands, 152 irreducible k-points): 18 s on 4 vCPUs (Intel Xeon).", "BoltzTraP2, band interpolation and search for valleys (20 atoms, 21 bands, 152 irreducible k-points): 3 s on 4 vCPUs (Intel Xeon).", "Together these used 2.9 vCPU-hours."]}}